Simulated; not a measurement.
{"formula": "K3NaHf2O6", "space_group": "C2/m", "property": "electric field gradients and quadrupole couplings", "method": {"name": "r²SCAN", "program": "dft", "known_error": "In our tests on 74 crystals, 83 quadrupole couplings of various elements lay typically 10% from the measured ones, and within 25% four times in five, though small ones can be far off."}, "notes": ["The gradients are for atoms at rest. Vzz is the tensor's principal value of largest size. A coupling is the size of eQVzz/h, for the isotope's tabulated quadrupole moment Q (Stone, IAEA, INDC(NDS)-0833, 2021). A site's number counts its element's sites in the structure's order.", "Spin–orbit coupling is left out, which can move the gradients at and beside Hf. In our tests it moved some heavy elements' by next to nothing, and Bi's in Bi₂Se₃ by over half.", "The remaining notes are on the crystal's structure and ground state.", "The gap in r²SCAN is typically 20 to 30% too narrow, by our tests."], "caution": "Some of these results are doubtful; see the notes after them.", "structure": {"cell": {"a": 5.687, "b": 9.85, "c": 6.431, "beta": 107.1}, "sites": [["K", "2a", 0, 0, 0], ["K", "4g", 0, 0.3439, 0], ["Na", "2d", 0, 0.5, 0.5], ["Hf", "4h", 0, 0.1671, 0.5], ["O", "4i", 0.1871, 0, 0.6826], ["O", "8j", 0.2493, 0.1884, 0.3136]], "relaxed_in": "r²SCAN", "starting_structure": "a guess, made by putting other elements into another crystal's structure, and relaxing or resizing it with learned potentials"}, "values": {"sites": {"K1": {"Vzz_1e21_V_per_m2": -6.71, "asymmetry": 0.18, "isotope": "39K", "quadrupole_coupling_size_MHz": 9.78, "highest_NQR_line_MHz": 4.92}, "K2": {"Vzz_1e21_V_per_m2": -5.88, "asymmetry": 0.07, "isotope": "39K", "quadrupole_coupling_size_MHz": 8.58, "highest_NQR_line_MHz": 4.29}, "Na": {"Vzz_1e21_V_per_m2": 0.95, "asymmetry": 0.23, "Vzz_axis": "at 66° to its shortest bond (to O)", "isotope": "23Na", "quadrupole_coupling_size_MHz": 2.39, "highest_NQR_line_MHz": 1.2}, "Hf": {"Vzz_1e21_V_per_m2": 9.79, "asymmetry": 0.07, "isotope": "177Hf", "quadrupole_coupling_size_MHz": 798, "highest_NQR_line_MHz": 171}, "O1": {"Vzz_1e21_V_per_m2": -0.52, "asymmetry": 0.87, "isotope": "17O", "quadrupole_coupling_size_MHz": 0.324, "highest_NQR_line_MHz": 0.088}, "O2": {"Vzz_1e21_V_per_m2": -0.37, "asymmetry": 0.96, "isotope": "17O", "quadrupole_coupling_size_MHz": 0.226, "highest_NQR_line_MHz": 0.06}}}, "ground_state": {"method": "r²SCAN", "program": "dft", "energy_above_hull_meV_per_atom": 0, "magnetic_order": "none"}, "notes_on_the_results": {"notes": ["Where the asymmetry is near 1, Vzz's sign and axis say little."]}, "run_times": {"this_property": ["r²SCAN single point with electric field gradients (12 atoms, 245 k-points): 25 s on 4 vCPUs (Intel Xeon)."]}}